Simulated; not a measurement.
{"formula": "Mo4O11", "space_group": "Pc", "property": "relaxed structure and formation energy", "method": {"name": "r²SCAN+U (U = 2.7 eV on Mo)", "program": "dft", "known_error": "On oxides and halides with a U in our tests, it missed measured formation enthalpies by 0.03 eV per atom and volumes by 1% on average. Its competing phases and elements may have used one too. Put on one zero, their energies agreed within 0.13 meV per atom in nine of ten, but about one magnetic run in fifty ended in another state."}, "notes": ["A learned potential took the relaxation's first steps, and DFT finished it. No distortion of lower symmetry was looked for, except any that an order of spins or orbitals brings, so the crystal may be unstable against one.", "The hull is built from a list of measured and predicted phases of these elements, in the same method. Most of those were relaxed by a learned potential and then loosely by DFT, which in a few left the potential's cell as it was.", "The energies of the metals with a U, and of O₂, F₂ and Cl₂, each have a shift that is fitted to measured formation enthalpies.", "A label such as Mo1 counts that element's sites, in the structure's order.", "The formation energy is relative to Mo's fitted energy and O₂'s fitted energy.", "Its gap is called direct or indirect in the zone of the magnetic cell, which is twice as large as the crystal's primitive cell and folds its bands.", "The gap in r²SCAN+U may be too narrow, but a U on Mo or W can also open a gap in a crystal that is really a metal.", "r²SCAN+U can choose the wrong magnetic order, or give one to a crystal that really has none.", "With a U, an order of the d orbitals can distort a crystal far more than it really does."], "caution": "Some of these results are doubtful; see the notes after them.", "values": {"formation_energy_eV_per_atom": -1.928, "energy_above_hull_meV_per_atom": 6, "band_gap_eV": 0.8, "gap_is_direct": true, "least_direct_gap_eV": 0.8, "density_g_per_cm3": 4.0, "volume_Å3_per_atom": 15.49, "magnetic_order": "antiferromagnetic", "kind_of_order_is_decided_in_this_method": true, "net_moment_μB_per_formula_unit": 0.0, "dimensions_of_bonding": 3, "is_polar": true, "nearest_neighbours_Å": {"Mo–O": 1.75}, "neighbours": {"Mo1, Mo4, Mo5 and Mo8": "6 O (3 at 1.75 to 1.79 and 3 at 2.07 to 2.17 Å) [MoO₆ octahedron, uneven bonds, angles 78 to 103°]", "Mo2": "6 O at 1.95 to 2.04 Å [MoO₆ octahedron]", "Mo3 and Mo7": "4 O at 1.75 to 1.78 Å [MoO₄ tetrahedron]", "Mo6": "6 O at 1.77 to 2.11 Å [MoO₆ octahedron, uneven bonds, angles 84 to 100°]", "O1, O2, O4, O5, O6, O7, O9, O10, O12, O13, O15, O16, O17, O18, O19, O20 and O21": "2 Mo (1 at 1.75 to 1.78 and 1 at 2.00 to 2.17 Å) (151 to 176° apart)", "O3, O14 and O22": "2 Mo (1 at 1.75 to 1.77 and 1 at 2.13 to 2.15 Å) (148 to 151° apart)", "O8 and O11": "2 Mo at 1.79 to 1.99 Å (177 to 179° apart)"}, "shortest_distances_of_other_pairs_Å": {"Mo–Mo": 3.74}, "lowest_mixture_of_other_formulas": [{"formula": "Mo9O26", "space_group": "P2/c", "share_of_atoms": 0.875, "formation_energy_eV_per_atom": -1.916, "structure_is_from": "the Materials Project"}, {"formula": "MoO2", "space_group": "P4_2/mnm", "share_of_atoms": 0.125, "formation_energy_eV_per_atom": -2.052, "structure_is_from": "the Materials Project"}], "energy_above_that_mixture_meV_per_atom": 6}, "measured": ["Measured at an unlisted temperature, in space group Pnma: a = 24.490 Å, b = 5.457 Å and c = 6.752 Å (Arkiv foer Kemi 21, 365, 1963; COD 1527635). The relaxed volume is 3.0% larger. The relaxed crystal is less symmetric than the measured one: its cell's shape differs by strains of up to 0.4%, and its atoms are displaced by up to 0.24 Å.", "Measured on Mo4O11 (phase not stated): formation enthalpy -2809.3 kJ/mol (298 K).", "Measured on Mo4O11 (phase not stated): formation enthalpy -2807 kJ/mol.", "Measured on Mo4O11 (phase not stated): formation enthalpy -2809.3 kJ/mol, or -1.9411 eV/atom (298 K).", "Measured on Mo4O11 (Pna21): volume 15.03 Å³/atom (diffraction)."], "structure": {"cell": {"a": 5.521, "b": 6.829, "c": 24.644, "beta": 90.13}, "sites": [["Mo", "2a", 0, 0.0521, 0], ["Mo", "2a", 0.0002, 0.4105, 0.1168], ["Mo", "2a", 0.4847, 0.3817, 0.9431], ["Mo", "2a", 0.4948, 0.2678, 0.5615], ["Mo", "2a", 0.5012, 0.4477, 0.295], ["Mo", "2a", 0.504, 0.1036, 0.1754], ["Mo", "2a", 0.9851, 0.1176, 0.3521], ["Mo", "2a", 0.9993, 0.2271, 0.7335], ["O", "2a", 0.0032, 0.0667, 0.4226], ["O", "2a", 0.0031, 0.4036, 0.681], ["O", "2a", 0.2082, 0.2634, 0.9554], ["O", "2a", 0.2224, 0.2741, 0.3346], ["O", "2a", 0.23, 0.0666, 0.7117], ["O", "2a", 0.2377, 0.4069, 0.5796], ["O", "2a", 0.2656, 0.0765, 0.5176], ["O", "2a", 0.2671, 0.2533, 0.1453], ["O", "2a", 0.2698, 0.3925, 0.7743], ["O", "2a", 0.4878, 0.2728, 0.242], ["O", "2a", 0.4969, 0.0897, 0.615], ["O", "2a", 0.5026, 0.4068, 0.4842], ["O", "2a", 0.504, 0.437, 0.8728], ["O", "2a", 0.7091, 0.2361, 0.3389], ["O", "2a", 0.7203, 0.2224, 0.9602], ["O", "2a", 0.7217, 0.4286, 0.5857], ["O", "2a", 0.738, 0.0924, 0.7158], ["O", "2a", 0.7624, 0.2309, 0.1523], ["O", "2a", 0.7644, 0.4247, 0.7773], ["O", "2a", 0.772, 0.1085, 0.5221], ["O", "2a", 0.9923, 0.2285, 0.052], ["O", "2a", 0.999, 0.0968, 0.8122]], "relaxed_in": "r²SCAN+U (U = 2.7 eV on Mo)", "before_relaxation": {"source": "a calculated one from the Materials Project", "space_group": "Pna2_1", "cell": {"a": 24.966, "b": 6.863, "c": 5.542}, "sites": [["Mo", "4a", 0.0291, 0.1589, 0], ["Mo", "4a", 0.0872, 0.483, 0.4996], ["Mo", "4a", 0.1474, 0.8049, 0.0039], ["Mo", "4a", 0.2052, 0.1286, 0.4853], ["O", "4a", 0.0021, 0.0083, 0.2627], ["O", "4a", 0.0308, 0.6584, 0.5015], ["O", "4a", 0.061, 0.3161, 0.7317], ["O", "4a", 0.0657, 0.3366, 0.2381], ["O", "4a", 0.0939, 0.9827, 0.9965], ["O", "4a", 0.1227, 0.6404, 0.7771], ["O", "4a", 0.1278, 0.6746, 0.2732], ["O", "4a", 0.1638, 0.3411, 0.5065], ["O", "4a", 0.1863, 0.9629, 0.7162], ["O", "4a", 0.1928, 0.0163, 0.1998], ["O", "4a", 0.224, 0.6773, 0.0116]]}}, "notes_on_the_results": {"notes": ["One structure of this formula that might lie lower, Mo₄O₁₁ (from the Materials Project, space group P2_1/c, with 60 atoms in its primitive cell), went uncalculated, so the energy above the hull may be too low.", "The crystal's relaxation began in space group Pna2_1 with 60 atoms in the primitive cell, and didn't keep that symmetry.", "Another structure of this formula, a measured one (COD 1527635) in space group Pnma, lies 2 meV per atom above the crystal, which counts as a tie, and has nearly the same volume.", "Occupations of the d shells' natural orbitals, out of 1 for each spin, with U = 2.7 eV on Mo: Mo6, majority 0.85, 0.44, 0.40, 0.37, 0.34 and minority 0.36 × 2, 0.33, 0.32, 0.23; Mo2, majority 0.84, 0.83, 0.82, 0.32, 0.31 and minority 0.29, 0.28, 0.19, 0.16, 0.12; Mo8, majority 0.43 × 2, 0.39 × 2, 0.36 and minority 0.41, 0.39, 0.38 × 2, 0.33; Mo4, majority 0.44, 0.42, 0.40, 0.38, 0.37 and minority 0.42, 0.41, 0.38 × 2, 0.32. Other sites are left out.", "The electrons with a U may settle in several states, and this is the lowest that a search found in this cell. The orbitals with a U have less symmetry than the starting structure, and the atoms were free to follow."]}, "run_times": {"relaxation_and_ground_state": ["The learned potential PET-MAD, first guess at the structure, which DFT may not use (60 atoms): 16 s on 4 vCPUs (Intel Xeon).", "r²SCAN+U single point, 13 runs (spin-polarised): from 3.0 min (60 atoms, 18 k-points) to 25 min (60 atoms, 96 k-points) on 16 vCPUs (AMD EPYC), summing to 2.7 h.", "r²SCAN+U single point, 3 runs (120 atoms, 24 k-points, spin-polarised): 14 min to 2.4 h each on 32 vCPUs, summing to 3.1 h.", "r²SCAN+U search for the lowest filling of the orbitals, 3 runs (spin-polarised, light settings): from 2.0 min (120 atoms, 4 k-points) to 36 min (60 atoms, 9 k-points) on 16 vCPUs (AMD EPYC), summing to 44 min.", "r²SCAN+U single point, 27 runs: from 26 s (60 atoms, 24 k-points, light settings) to 23 min (120 atoms, 18 k-points, spin-polarised, light settings) on 16 vCPUs (AMD EPYC), summing to 1.9 h.", "r²SCAN+U relaxation, 7 runs: from 60 s (60 atoms, 24 k-points, spin-polarised, 2 steps) to 33 min (120 atoms, 15 k-points, spin-polarised, 12 steps) on 16 vCPUs, summing to 1.7 h.", "r²SCAN+U relaxation (120 atoms, 24 k-points, spin-polarised, 2 steps): 15 min on 32 vCPUs (AMD EPYC).", "r²SCAN+U relaxation, out of memory (120 atoms, 15 k-points, spin-polarised): 21 s on 32 vCPUs (AMD EPYC).", "r²SCAN+U single point with band energies, 2 runs (120 atoms, 24 k-points, spin-polarised): 7.7 min (bands at 31 k-points) and 9.7 min (bands at 36 k-points) on 16 vCPUs (AMD EPYC).", "Together these used 225 vCPU-hours."]}}